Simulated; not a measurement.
{"formula": "GaAlSb2", "space_group": "P-4m2", "property": "shifts of the vibrations at Γ with pressure", "method": {"name": "harmonic modes at Γ, from force constants by displacements in r²SCAN+rVV10, in cells with 2% less and more volume, with the shape and atoms relaxed", "program": "The DFT code, with our own scripts for the modes and their slopes", "known_error": "In our tests on 14 insulators without moments, half of 62 measured slopes, all under 10 cm⁻¹ per GPa, were met within 0.4, and nine in ten within 1.1."}, "notes": ["A Grüneisen parameter is −d ln ν/d ln V, and a slope is that times the frequency over the bulk modulus, both at zero pressure and 0 K.", "In our tests, two codes' Grüneisen parameters differed by up to 0.15 for lines above 170 cm⁻¹, and mostly by up to 0.4 for those from 90 to 150, and none under 90 was compared. For a line near 90 cm⁻¹ that pressure softens fast, they were −5.9 and −4.4.", "Polar modes are taken at their transverse frequencies.", "The values leave out spin–orbit coupling.", "The remaining notes are on the crystal's structure and ground state.", "Without spin–orbit coupling, a narrow gap in r²SCAN+rVV10 of a compound of Sb, Te, Hg or Tl can be too wide as well as too narrow.", "With spin–orbit coupling a gap in r²SCAN+rVV10 is usually too narrow, so it needn't be nearer the real one than the gap without."], "values": {"highest_mode_slope_cm-1_per_GPa": 6.3, "highest_mode_gruneisen_parameter": 1.08, "least_gruneisen_parameter_of_modes_from_50_cm-1": -1.9, "modes": [{"frequency_cm-1": 62, "symmetry": "E", "allowed_in": "Raman and infrared", "gruneisen_parameter": -1.9, "slope_cm-1_per_GPa": -2.1, "kinetic_energy_and_motion": "Sb 71%, Ga 18%"}, {"frequency_cm-1": 159, "symmetry": "A1", "allowed_in": "Raman", "gruneisen_parameter": 1.2, "slope_cm-1_per_GPa": 3.3, "kinetic_energy_and_motion": "Sb 100%"}, {"frequency_cm-1": 211, "symmetry": "E", "allowed_in": "Raman and infrared", "gruneisen_parameter": 1.55, "slope_cm-1_per_GPa": 5.8, "kinetic_energy_and_motion": "Ga 60%, Sb 39%; stretches Ga–Sb"}, {"frequency_cm-1": 217, "symmetry": "B2", "allowed_in": "Raman and infrared", "gruneisen_parameter": 1.13, "slope_cm-1_per_GPa": 4.3, "kinetic_energy_and_motion": "Ga 79%, Sb 21%; stretches Ga–Sb"}, {"frequency_cm-1": 314, "symmetry": "E", "allowed_in": "Raman and infrared", "gruneisen_parameter": 1.29, "slope_cm-1_per_GPa": 7.1, "kinetic_energy_and_motion": "Al 81%, Sb 18%; stretches Al–Sb"}, {"frequency_cm-1": 333, "symmetry": "B2", "allowed_in": "Raman and infrared", "gruneisen_parameter": 1.08, "slope_cm-1_per_GPa": 6.3, "kinetic_energy_and_motion": "Al 92%; stretches Al–Sb"}], "bulk_modulus_GPa": 57, "percent_change_of_axes_for_1_percent_of_volume": {"a": 0.34, "c": 0.32}}, "structure": {"cell": {"a": 4.338, "c": 6.129}, "sites": [["Ga", "1a", 0, 0, 0], ["Al", "1c", 0.5, 0.5, 0.5], ["Sb", "2g", 0, 0.5, 0.2487]], "relaxed_in": "r²SCAN+rVV10", "starting_structure": "an ordered model of a disordered alloy, made by putting other elements into a structure from the Materials Project or the Crystallography Open Database and relaxing it with the learned potential PET-OMat"}, "ground_state": {"method": "r²SCAN+rVV10", "program": "dft", "energy_above_hull_meV_per_atom": 4, "magnetic_order": "none"}, "notes_on_the_results": {"notes": ["A separate calculation of its harmonic spectrum, by frozen waves, found no imaginary mode at its own wavevectors."]}, "run_times": {"this_property": ["r²SCAN+rVV10 relaxation in a fixed cell, 5 runs (4 atoms, 360 k-points): from 7 s (1 step) to 11 s (3 steps) on 4 vCPUs (AMD EPYC), summing to 49 s.", "r²SCAN+rVV10 finite-difference Γ-point phonons with their ground state, 3 runs (4 atoms, 245 k-points): 15 to 19 s each on 16 vCPUs (AMD EPYC), summing to 52 s.", "Together these used 17 vCPU-minutes."]}}